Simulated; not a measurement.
{"property": "core-level binding energies and their shifts (XPS)", "surface": "hydroxylated monoclinic HfO₂(-111), with 2.3 terminal OH and 2.3 bridging OH per nm²", "species": "benzotriazole (benzotriazole), adsorbed whole. 1 of its N is bonded to 1 Hf of the surface. It donates 1 hydrogen bond and accepts 1 hydrogen bond.", "structure_from": "r²SCAN+rVV10 in our DFT code relaxed it, after a search with a learned potential. It's the lowest structure found in which the adsorbate stays whole, and its reactions, which may lead lower, weren't searched for. In that functional it lies at -1.73 eV from the clean slab and the free adsorbate.", "series": ["Core levels after adsorption of aromatic rings on hydroxylated monoclinic HfO₂(-111), with 2.3 terminal OH and 2.3 bridging OH per nm², changing the ring", "Core levels after adsorption of benzotriazole on hydroxylated crystalline oxides, changing the oxide", "Core levels after adsorption of benzotriazole on the metals, nitrides and oxides that meet in selective deposition, changing the surface", "Core levels after adsorption of benzotriazole on monoclinic HfO₂(-111), changing how the surface is ended"], "slab": "The slab was cut from the bulk crystal, with 3 trilayers, of which the lowest is held. Water was split on it, at places that were sought with the learned potential PET-MAD and ranked in r²SCAN+rVV10. Its back has the same ending, which is held too. Here its cell has 17 H, 78 O, 36 Hf, 6 C and 3 N in all, on 1.31 nm², which makes 0.76 of the added species per nm². A terminal OH can lean over to bridge two Hf at almost no change of energy, so an adsorbate can move it. On the like face of ZrO₂ every OH is bridging.", "definition": "A binding energy is the energy that takes one electron out of that atom's core shell, with the other electrons relaxed and the nuclei held, as in the main line of an X-ray photoelectron spectrum (XPS). It counts from the clean face's vacuum level, with the substrate's own lines held where they are on the clean face, as spectra are aligned in practice. A measured spectrum counts from the sample's Fermi level, and so lies several eV lower, so it's the distances between the lines here, the substrate's included, that compare with one. A shift is this line less the other, so that a positive one is a higher binding energy. Its initial-state part is the change in the depth of the shell's Kohn–Sham level without a hole, and its final-state part is the rest, which is negative where the hole is better screened. Satellites, multiplets and vibrations are left out.", "method": "Plane-wave PAW DFT in VASP 6.6.1, in r²SCAN, HSE06 and PBEsol, all on that one structure, with a cutoff of 450 eV, real-space projectors, Gaussian smearing of 0.05 eV, the Γ point, and the Coulomb kernel cut off across the vacuum. The PAW files are H, O, Hf_sv_GW, C and N_GW. Each energy is the difference of two self-consistent total energies, with and without the hole (ΔSCF). The hole is spherical and has no spin, and the rest of the core is frozen. The runs have no spin. The electron leaves the slab. Our own classical correction turns the thin slab, with a hole in every cell, into a thick solid with one hole. It treats the hole as a charge in a layered dielectric (after Komsa and Pasquarello, Phys. Rev. Lett. 110, 095505, 2013), whose permittivity is the slab's own answer to a field in r²SCAN. With a hole the bands' fillings are held, with few or no empty bands, so VASP's warnings of too few bands and of their order are expected. The energy is minimised until a step gains under 3 meV, or for at most 16 steps (twice, if those still gain over 30), in PBEsol from the ground state's orbitals, and then in each other functional from the last one's. That aims at the state which grows out of the ground state, though where the hole pulls an empty level down, electrons can drift into it. Charges are Bader's, from critic2, and count the hole's own. They're only a rough guide to a shift, since a hole makes its atom's basin swell, and the border between two atoms of one element moves easily. So a species' gain of Bader electrons overstates what the hole draws from the slab, most of all where its atom is bonded to the surface. A bond here is a distance within about 0.4 Å of the sum of two covalent radii.", "scale": "The calculation gives only differences, so each functional is made to match one measured line of each element, which no shift depends on: N 1s at 405.52 eV in NH3 gas (as given by Jana and Herbert, 2023); C 1s at 290.84 eV in CH4 gas (as given by Wang and Chong, 2025); Hf 4f7/2 at 14.2 eV from the Fermi level in hafnium (as given by the X-Ray Data Booklet), with HSE06 made to match r²SCAN on HfCl4 gas instead; O 1s at 539.9 eV in H2O gas (as given by Ozaki et al., 2016). ", "known_errors": "Our lab check was on OH, water and small molecules on oxides, half of them on TiO₂. r²SCAN missed 14 measured shifts between two lines of one element in one sample by 0.30 eV on average, or 11% of their mean size (HSE06 by 0.31 eV and PBEsol by 0.29 eV), and by 1.1 at most, and had the right sign in 14 of the 14 of 0.2 eV or more. It missed 4 distances between lines of unlike elements by 0.34 eV on average, or 0.16% (HSE06 by 0.26 eV and PBEsol by 0.53 eV), and by 0.5 at most. That met our own marks. It had no case like this one, with such a species on this sort of substrate, so these values' errors may be larger. A transition metal's own line in a compound is less sure: r²SCAN missed 6 measured shifts of Ti, Cr, Fe and Co between gases by 0.45 eV on average, or 18% (HSE06 by 0.30 eV). The scale of Hf is set in a metallic crystal, and carries over to other materials less well. On such scales r²SCAN's binding energies of gases were off from measurements by -0.1 to +0.1 eV for Sn, -1.2 to -0.3 eV for Ti, -1.1 to -0.3 eV for Cr, +0.3 to +0.4 eV for Fe and +0.2 to +0.9 eV for Co (at most 0.3%), and no other element was tested. A distance between such a line and another element's has that error too, and shifts between like compounds should be surer. On the molecules by which we chose the PAW files, r²SCAN's shifts differed on average from those of all-electron PySCF, whose whole core relaxes, by 0.04 eV for N (1%; 8 molecules; 0.02 eV in the final-state part alone), 0.05 eV for C (1%; 10 molecules; 0.03 eV in the final-state part alone), 0.04 eV for Hf (2%; 3 molecules; 0.25 eV in the final-state part alone) and 0.03 eV for O (2%; 8 molecules; 0.05 eV in the final-state part alone). In tests on a few insulators and semiconductors, a line moved by 0.03 eV on average and 0.16 at most with the holes twice as far apart, at the same coverage (21 holes, in PBEsol); by 0.03 eV on average and 0.10 at most with a thicker slab (9 holes, in PBEsol); by 0.01 eV on average and 0.08 at most with a finer k-mesh (15 holes, in PBEsol); by 0.03 eV on average and 0.13 at most with a cutoff of 600 eV and exact projectors (9 holes, in r²SCAN). Between our thin slabs of one compound, the distance of the substrate's own lines from each other varies by up to about 0.4 eV (0.7 in SrTiO₃). No shift of a surface species from a free molecule was checked against measurements, and such a one also has the error of the face's vacuum level. The lines are for this coverage, and include the field of the species in the other cells. In three PBEsol tests outside metals, a quarter of the coverage moved a line by 0.14 to 0.37 eV, or 14 to 27% of the species' change to the vacuum level. A line also depends on its structure: bonds 0.02 Å shorter moved one molecule's Hf 4f by 0.22 eV.", "substrate": {"about": "Its own lines are of a hole on one atom near the clean slab's middle, which is only 5 Å under its outermost atoms, moved by their initial-state shifts to the mean of that element's atoms there.", "binding_energy_eV": {"Hf 4f7/2": {"r²SCAN": 21.33, "HSE06": 21.31, "PBEsol": 20.97}, "O 1s": {"r²SCAN": 535.2, "HSE06": 535.2, "PBEsol": 535.35}}, "standard_deviation_of_those_atoms'_levels_in_r²SCAN_eV": {"Hf": 0.05, "O": 0.21}, "electronic_permittivity_in_the_slab's_middle_in_r²SCAN": 4.5, "change_of_the_vacuum_level_from_the_clean_face's_in_r²SCAN_eV": -0.79}, "lines": [{"line": "N 1s", "atom": "N1", "which_is": "N in benzotriazole, bonded to 2 N, and to Hf of the surface", "atoms_like_it_with_itself": 1, "bond_lengths_ang": {"N": [1.3, 1.34], "surface Hf": [2.42]}, "height_over_the_clean_face's_outermost_heavy_atom_ang": 0.6, "binding_energy_eV": {"r²SCAN": 406.05, "HSE06": 406.19, "PBEsol": 406.09}, "shifts": [{"from": "free benzotriazole's N bonded to 2 N", "eV": {"r²SCAN": -0.11, "HSE06": -0.11, "PBEsol": -0.13}, "initial-state_part_in_r²SCAN_eV": 1.21, "final-state_part_in_r²SCAN_eV": -1.32}], "in_r²SCAN": {"bader_charge_without_and_with_the_hole_e": [-0.2, -0.45], "species'_gain_of_bader_electrons_with_the_hole": 0.14, "correction_for_the_hole's_images_already_included_eV": 2.99}}, {"line": "C 1s", "atom": "C2", "which_is": "C in benzotriazole, bonded to N and 2 C", "atoms_like_it_with_itself": 1, "bond_lengths_ang": {"N": [1.36], "C": [1.4, 1.41]}, "height_over_the_clean_face's_outermost_heavy_atom_ang": 2.7, "binding_energy_eV": {"r²SCAN": 290.96, "HSE06": 291.05, "PBEsol": 291.02}, "shifts": [{"from": "free benzotriazole's C bonded to N and 2 C (the one at 291.17 eV in r²SCAN, 1.38, 1.40 and 1.41 Å from its heavy neighbours)", "eV": {"r²SCAN": -0.21, "HSE06": -0.19, "PBEsol": -0.26}, "initial-state_part_in_r²SCAN_eV": 0.8, "final-state_part_in_r²SCAN_eV": -1.01}], "in_r²SCAN": {"bader_charge_without_and_with_the_hole_e": [0.46, -0.82], "species'_gain_of_bader_electrons_with_the_hole": 0.11, "correction_for_the_hole's_images_already_included_eV": 3.07}}, {"line": "C 1s", "atom": "C3", "which_is": "C in benzotriazole, bonded to N and 2 C", "atoms_like_it_with_itself": 1, "bond_lengths_ang": {"N": [1.35], "C": [1.4, 1.41]}, "height_over_the_clean_face's_outermost_heavy_atom_ang": 2.6, "binding_energy_eV": {"r²SCAN": 291.34, "HSE06": 291.44, "PBEsol": 291.38}, "shifts": [{"from": "free benzotriazole's C bonded to N and 2 C (the one at 291.79 eV in r²SCAN, 1.36, 1.39 and 1.41 Å from its heavy neighbours)", "eV": {"r²SCAN": -0.46, "HSE06": -0.43, "PBEsol": -0.5}, "initial-state_part_in_r²SCAN_eV": 0.57, "final-state_part_in_r²SCAN_eV": -1.03}], "in_r²SCAN": {"bader_charge_without_and_with_the_hole_e": [0.36, -0.79], "species'_gain_of_bader_electrons_with_the_hole": 0.11, "correction_for_the_hole's_images_already_included_eV": 3.07}}, {"line": "N 1s", "atom": "N4", "which_is": "N in benzotriazole, bonded to H, N and C", "atoms_like_it_with_itself": 1, "bond_lengths_ang": {"H": [1.08], "N": [1.34], "C": [1.35]}, "hydrogen_bonds": ["donated to O, 1.49 Å from the H"], "height_over_the_clean_face's_outermost_heavy_atom_ang": 1.3, "binding_energy_eV": {"r²SCAN": 405.88, "HSE06": 405.94, "PBEsol": 405.89}, "shifts": [{"from": "free benzotriazole's N bonded to H, C and N", "eV": {"r²SCAN": -1.05, "HSE06": -1.03, "PBEsol": -1.09}, "initial-state_part_in_r²SCAN_eV": 0.26, "final-state_part_in_r²SCAN_eV": -1.31}], "in_r²SCAN": {"bader_charge_without_and_with_the_hole_e": [-0.87, -0.91], "species'_gain_of_bader_electrons_with_the_hole": 0.15, "correction_for_the_hole's_images_already_included_eV": 2.97}}, {"line": "N 1s", "atom": "N5", "which_is": "N in benzotriazole, bonded to N and C", "atoms_like_it_with_itself": 1, "bond_lengths_ang": {"N": [1.3], "C": [1.36]}, "hydrogen_bonds": ["accepted from O, 1.88 Å from the H"], "height_over_the_clean_face's_outermost_heavy_atom_ang": 1.4, "binding_energy_eV": {"r²SCAN": 404.9, "HSE06": 405.03, "PBEsol": 404.95}, "shifts": [{"from": "free benzotriazole's N bonded to N and C", "eV": {"r²SCAN": -0.29, "HSE06": -0.28, "PBEsol": -0.32}, "initial-state_part_in_r²SCAN_eV": 1.02, "final-state_part_in_r²SCAN_eV": -1.31}], "in_r²SCAN": {"bader_charge_without_and_with_the_hole_e": [-0.6, -0.74], "species'_gain_of_bader_electrons_with_the_hole": 0.15, "correction_for_the_hole's_images_already_included_eV": 2.97}}, {"line": "C 1s", "atom": "C6", "which_is": "C in benzotriazole, bonded to H and 2 C", "atoms_like_it_with_itself": 4, "bond_lengths_ang": {"H": [1.08], "C": [1.38, 1.4]}, "height_over_the_clean_face's_outermost_heavy_atom_ang": 3.9, "binding_energy_eV": {"r²SCAN": 290.38, "HSE06": 290.46, "PBEsol": 290.41}, "shifts": [{"from": "free benzotriazole's C bonded to H and 2 C (the mean of 4 such atoms, at 290.61 eV in r²SCAN, which lie from 290.48 to 290.77)", "eV": {"r²SCAN": -0.23, "HSE06": -0.2, "PBEsol": -0.28}, "initial-state_part_in_r²SCAN_eV": 0.66, "final-state_part_in_r²SCAN_eV": -0.89}], "in_r²SCAN": {"bader_charge_without_and_with_the_hole_e": [0.09, -1.23], "species'_gain_of_bader_electrons_with_the_hole": 0.1, "range_of_the_like_atoms'_initial-state_shifts_from_this_one_eV": [-0.1, 0.11], "correction_for_the_hole's_images_already_included_eV": 3.15}}, {"line": "Hf 4f7/2", "atom": "Hf7", "which_is": "surface Hf bonded to 6 O, and to N of the species", "atoms_like_it_with_itself": 1, "bond_lengths_ang": {"O": [2.05, 2.13, 2.14, 2.14, 2.15, 2.25], "species N": [2.42]}, "height_over_the_clean_face's_outermost_heavy_atom_ang": -1.8, "binding_energy_eV": {"r²SCAN": 21.43, "HSE06": 21.43, "PBEsol": 21.07}, "shifts": [{"from": "the substrate's own line", "eV": {"r²SCAN": 0.11, "HSE06": 0.13, "PBEsol": 0.1}, "initial-state_part_in_r²SCAN_eV": 0.09, "final-state_part_in_r²SCAN_eV": 0.02}], "in_r²SCAN": {"bader_charge_without_and_with_the_hole_e": [2.66, 2.8], "correction_for_the_hole's_images_already_included_eV": 2.5}}], "agreement_of_the_functionals": {"shifts_whose_sign_they_agree_on": 6, "shifts_whose_sign_they_disagree_on": 0, "other_shifts_within_0.1_eV_of_zero_in_one_or_more": 1, "their_mean_span": "0.05 eV, or 15% of the shifts' mean size"}, "clean_face's_top_atoms'_binding_energies_in_r²SCAN_eV": ["Hf bonded to 7 O, 1.9 Å deep: 21.28", "Hf bonded to 7 O, 2.2 Å deep: 21.59", "Hf bonded to 6 O, 1.9 Å deep: 21.52"], "structure": {"about": "In Å, with z along the outward normal. The atoms with lines are numbered, and the rest of the species and the slab's nearest atoms follow.", "cell_ang": [[11.87, 0.0, 0.0], [-4.945, 11.033, 0.0], [0.0, 0.0, 27.0]], "atoms": ["N1 0.00 0.00 0.00", "C2 -0.46 0.41 2.06", "C3 0.63 -0.49 2.04", "N4 0.87 -0.71 0.73", "N5 -0.80 0.67 0.77", "C6 -0.99 0.87 3.26", "Hf7 -0.25 -0.09 -2.40", "C -0.41 0.40 4.42", "C 0.69 -0.49 4.39", "C 1.23 -0.96 3.21", "H -0.79 0.73 5.38", "H 1.11 -0.82 5.33", "H 2.06 -1.64 3.20", "H 1.65 -1.26 0.23", "H -1.83 1.55 3.28", "O 2.70 -1.95 -0.56", "H -2.26 1.52 -0.08", "O -0.18 -0.34 -4.44", "H 3.58 -2.00 -0.17", "O 1.80 0.47 -2.35", "O -0.67 1.97 -1.99", "O -1.50 -1.71 -1.77", "O 0.89 -1.91 -2.45", "O -2.31 0.34 -3.22", "H 1.83 -3.59 -0.83", "O -3.04 1.71 -0.63", "Hf 2.87 -1.37 -2.59", "O 1.29 -4.31 -1.22", "Hf -3.26 -1.64 -2.83", "Hf -1.95 0.47 -5.32", "Hf -0.39 -3.53 -2.30", "H -3.80 0.19 -0.86", "Hf -2.75 2.30 -2.53"]}, "run_times": ["the ground state of a slab in VASP, in PBEsol and then r²SCAN and then HSE06, with its answer to a field (140 atoms): 4,833 s on 16 vCPUs (AMD EPYC).", "a core hole of a slab in VASP, in PBEsol and then r²SCAN and then HSE06, 7 runs (140 atoms): 1,861 to 3,080 s each on 16 vCPUs (AMD EPYC, Intel Xeon)."]}